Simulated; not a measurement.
{"formula": "BP", "space_group": "F-43m", "property": "the band gap in LAK, TASK, mTASK or HLE17, semilocal stand-ins for a hybrid", "method": {"name": "a meta-GGA made for gaps, starting from the crystal as relaxed in r²SCAN", "program": "VASP 6.6.1", "settings": {"functional": "mTASK"}, "run_in": "mTASK", "in_general": "Each meta-GGA is self-consistent on the ground state's structure and magnetic order, without spin–orbit coupling. In our tests against measured gaps, mean errors for s–p semiconductors and wide-gap insulators were: TASK +0.1 and −0.5 eV, mTASK +0.4 and +0.5, LAK −0.2 and −2.4, HLE17 −0.3 and −1.7, and r²SCAN −0.6 and −2.5. All were low for oxides with empty d shells, and TASK averaged −0.7 in oxides and fluorides. VASP gives the levels, and our own scripts find the band edges. Any check in GPAW calls Libxc through a wrapper of our own for LAK and HLE17, and makes some of its PAW files afresh."}, "structure": {"cell": {"a": 4.537}, "sites": [["B", "4a", 0, 0, 0], ["P", "4c", 0.25, 0.25, 0.25]], "relaxed_in": "r²SCAN", "starting_structure": "a measured one from the Crystallography Open Database"}, "values": {"band_gap_in_mTASK_in_eV": 1.71, "excess_of_the_least_direct_gap_over_the_band_gap_in_mTASK_in_eV": 2.31}, "notes_on_the_results": {"notes": ["Band gap in mTASK, by VASP, on the structure that r²SCAN gave: 1.71 eV, indirect, from Γ to a point near k = (0.85, 0, 0). The least direct gap is 4.02 eV, at Γ. Here k is in the reciprocal axes of the conventional cell.", "Band gap in r²SCAN itself, by our DFT code in the ground state: 1.41 eV, indirect, from Γ to a point near k = (0.83, 0, 0)."]}, "run_times": {"this_calculation": ["VASP, mTASK ground state and band-edge search (2 atoms, 7×7×7 k-mesh): 18 s on 16 vCPUs (AMD EPYC)."]}}